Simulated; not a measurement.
{"material": "amorphous SiO₂/largely crystalline HfO₂ with an oxide layer of 50% La and 50% Pm", "family": "dipole layers between amorphous silica and largely crystalline hafnia", "design": {"dopant": "La", "codopant": "Pm", "share": 50}, "added_cations_1e14_per_cm2": {"La": 3.63, "Pm": 3.63}, "method": "Learned potentials made this structure. NEP89 quenched the two films, and PET-MAD relaxed them, and then, with every mass set to 25 u, melted the middle of the stack at 5000 K, held it at 3200 K for 4.5 ps, cooled it to 1400 K in 9 ps and then to 100 K, and relaxed it. r²SCAN in our DFT code at 500 eV (PAW, Γ point, dipole correction) then relaxed it for up to 12 steps, towards 0.12 eV/Å. Atoms tagged 0 stayed where the potentials put them, and those tagged 2 moved as one body. The undoped stacks' and crystalline oxides' values were calculated beforehand in our DFT code, with the same PAW files. A threshold shift is the vacuum step of a blank, which is the same stack with a layer of HfO₂, less this stack's. The learned potential is poor for open 4f shells, so it melted La in place of Pm, and only the DFT relaxation tells the two apart. There Pm is trivalent, with its 4f electrons held in the core, so their levels are left out of the gap.", "check_against_measurements": "This method missed its check: for six elements, differences between mean shifts were 0.32 V off, where 0.25 was allowed and predicting no change gives 0.44. That supports a large change's direction, and not its size. The other quantities are unchecked. No measured shift was compared for Pm.", "limits": "There is no silicon channel, gate metal or fixed charge, and the layer was put at the interface by hand. The potentials have no explicit long-range electrostatics. PET-MAD's energies favour large dipoles more than r²SCAN's do, so it probably exaggerates differences between layers. The slab's free faces can set its gap. The melt's height is fixed by an assumed volume for each oxide, which the added thickness mostly repeats.", "note": "This is one small glass. Its step scatters from glass to glass by 0.6 to 1.2 V, depending on the layer, so only the mean of many is a prediction. A state's shares are as our DFT code divides it among the atoms, and another division would give other shares.", "caution": "Some of these results are doubtful; see the notes after them.", "zero_of_the_shifts": "The blank only adds HfO₂ to HfO₂, which should shift nothing, yet its vacuum step lies 0.26 ± 0.05 V from that of the stack with no layer, for an unknown cause. So the zero of these shifts is unsure by about that much, and those from the blank were mostly more negative than the measured ones.", "threshold_shift_of_all_cells_V": {"mean": -0.675, "standard_error": 0.064, "cells": 128, "mean_from_the_stack_with_no_layer": -0.411}, "r2SCAN": {"vacuum_step_hafnia_less_silica_eV": 0.271, "slab_gap_eV": 3.841, "highest_filled_state_shares": {"O": 0.95, "Si": 0.0, "Hf": 0.05, "La": 0.0, "Pm": 0.0}, "lowest_empty_state_shares": {"O": 0.68, "Si": 0.22, "Hf": 0.0, "La": 0.04, "Pm": 0.05}, "threshold_shift_V": -1.622, "largest_force_left_eV_per_angstrom": 0.113, "dopants": {"La": {"effective_coordination_number": 5.63, "oxygen_bond_angstrom": 2.426, "share_of_its_oxygens_on_Si": 0.41, "share_of_its_oxygens_on_Hf": 0.68}, "Pm": {"effective_coordination_number": 4.41, "oxygen_bond_angstrom": 2.296, "share_of_its_oxygens_on_Si": 0.64, "share_of_its_oxygens_on_Hf": 0.36}}, "Si_O_Si_bridges": 40, "oxygens_on_one_Si": 16, "O_O_bonds": 0}, "structure_from_the_learned_potentials": {"cell_angstrom": [10.5, 10.5, 29.0], "elements": "O O O O Si O O Si O Si O Si O O O O O Si Si O O Si Si Si O Si O O O Si O O O Si Si O O O Si O Si O O Si O Si O O Si O O O O O Si O O O O O O Si O Si Si O O O Si O O Si O O Hf O O O O O Hf O Hf Hf O O O Hf Hf O Hf Hf O O Hf Hf O O O O O O O O O Hf O O Hf Hf O O O O O O O Hf O O O Hf Hf Hf O Hf Hf O O O Hf O O O Hf O O O Hf O Hf O Hf O La O O O La O Pm O O Pm O La La O O O Pm O Pm O", "tags": "11101010110011101010101001111111010100000111000000000001100111001111000111221212221211212222211111112212122121221211212111211122221221122111212211111111111111111111", "positions_angstrom": [[4.175, 6.987, 10.113], [8.055, 8.524, 9.462], [9.903, 2.43, 11.829], [5.884, 2.443, 5.358], [9.735, 1.465, 10.536], [0.564, 1.267, 5.273], [7.477, 3.425, 12.735], [8.22, 1.629, 8.158], [8.595, 6.089, 9.441], [2.845, 5.9, 10.058], [4.979, 0.571, 7.123], [3.121, 4.092, 7.54], [7.06, 6.086, 14.626], [0.254, 9.006, 9.514], [2.419, 5.219, 11.402], [8.508, 2.124, 5.118], [9.415, 7.667, 11.418], [9.2, 8.319, 5.735], [1.501, 8.277, 8.84], [8.0, 7.351, 5.129], [5.603, 1.023, 9.634], [5.835, 0.018, 8.376], [7.792, 7.577, 14.753], [1.862, 1.843, 8.635], [3.276, 1.653, 5.489], [4.209, 8.025, 8.822], [8.503, 2.042, 9.673], [3.316, 4.862, 8.925], [6.973, 6.422, 11.618], [3.333, 8.015, 14.9], [7.459, 8.164, 16.247], [1.607, 6.788, 9.46], [7.012, 6.582, 7.406], [8.478, 6.29, 11.092], [3.934, 6.487, 6.028], [2.941, 8.992, 9.119], [9.583, 1.3, 7.355], [5.411, 6.386, 5.333], [4.66, 1.943, 6.308], [0.157, 7.94, 5.086], [6.974, 6.236, 5.805], [9.318, 10.434, 10.971], [3.078, 1.742, 9.716], [9.025, 3.618, 12.618], [1.915, 0.639, 7.543], [9.534, 1.0, 5.751], [1.792, 3.168, 7.672], [2.84, 7.321, 5.168], [8.152, 7.243, 8.366], [7.395, 0.229, 7.97], [2.162, 9.77, 5.282], [4.149, 7.168, 7.469], [7.429, 4.682, 5.486], [3.195, 5.057, 6.253], [1.643, 8.293, 5.665], [4.288, 0.009, 11.595], [9.372, 7.369, 14.493], [9.048, 9.944, 5.484], [7.467, 2.858, 7.4], [0.266, 2.319, 16.283], [4.464, 2.676, 11.67], [9.941, 3.598, 15.688], [4.41, 3.12, 7.397], [1.981, 0.748, 5.898], [4.397, 1.356, 10.711], [0.6, 1.655, 9.683], [5.51, 8.981, 8.811], [3.227, 9.674, 14.97], [7.337, 3.072, 5.792], [9.196, 7.953, 7.338], [1.437, 8.235, 7.262], [9.382, 8.924, 10.358], [9.958, 3.703, 13.957], [0.594, 8.545, 20.29], [2.308, 0.51, 23.486], [0.556, 6.908, 23.91], [4.163, 1.237, 16.677], [2.312, 9.756, 21.902], [8.448, 5.954, 17.28], [5.809, 9.764, 21.899], [9.307, 0.511, 23.484], [5.809, 7.237, 22.099], [9.495, 9.74, 19.792], [5.808, 0.514, 23.483], [7.508, 3.394, 20.244], [0.18, 5.846, 19.18], [5.808, 1.987, 22.093], [5.625, 9.855, 19.841], [7.56, 8.35, 22.382], [7.559, 4.468, 23.856], [5.808, 5.763, 23.487], [0.56, 3.096, 22.384], [4.06, 4.467, 23.859], [2.436, 2.867, 18.142], [7.69, 2.065, 17.812], [0.442, 1.962, 18.519], [2.763, 5.828, 17.523], [4.33, 3.344, 20.157], [9.084, 0.819, 18.595], [2.386, 8.359, 18.164], [0.559, 4.466, 23.856], [9.309, 7.232, 22.09], [0.446, 3.292, 20.224], [7.562, 6.91, 23.909], [7.522, 8.901, 20.155], [7.559, 3.1, 22.382], [2.309, 7.229, 22.096], [3.992, 7.591, 13.456], [4.057, 8.348, 22.386], [9.233, 4.624, 19.77], [7.559, 9.718, 23.857], [0.557, 9.716, 23.853], [5.746, 8.715, 18.179], [2.309, 1.979, 22.095], [3.823, 0.531, 19.636], [4.027, 8.589, 20.214], [4.056, 6.909, 23.914], [5.94, 4.778, 19.725], [9.31, 1.982, 22.095], [7.613, 6.016, 19.835], [1.52, 0.312, 17.682], [4.372, 2.095, 18.571], [4.058, 3.1, 22.384], [6.847, 4.971, 16.342], [4.327, 6.008, 19.777], [2.184, 9.722, 19.63], [2.308, 5.76, 23.488], [5.808, 4.515, 21.901], [4.058, 1.659, 23.91], [4.06, 9.718, 23.859], [2.434, 0.71, 15.946], [7.558, 1.661, 23.908], [9.306, 9.76, 21.899], [5.245, 4.284, 15.209], [7.554, 7.461, 18.276], [9.31, 4.509, 21.898], [0.558, 1.657, 23.914], [0.355, 4.946, 15.896], [4.089, 7.273, 18.169], [0.648, 0.562, 20.009], [9.308, 5.762, 23.482], [2.466, 4.688, 13.843], [0.56, 8.346, 22.381], [2.311, 4.508, 21.903], [2.255, 4.855, 19.631], [8.311, 3.549, 15.987], [6.204, 1.022, 18.862], [6.03, 3.494, 17.926], [5.887, 9.888, 15.921], [1.837, 7.424, 15.092], [5.461, 8.54, 12.055], [4.361, 7.66, 16.091], [9.345, 5.079, 11.835], [5.623, 4.695, 13.048], [7.285, 1.0, 16.273], [0.403, 7.03, 17.21], [0.658, 6.185, 13.587], [9.347, 3.32, 18.255], [6.93, 8.659, 13.826], [5.905, 6.069, 17.8], [2.946, 4.144, 15.938], [9.314, 8.457, 18.263], [2.202, 2.969, 12.464], [2.419, 2.068, 14.526]]}, "structure_after_r2SCAN": {"cell_angstrom": [10.5, 10.5, 29.0], "elements": "O O O O Si O O Si O Si O Si O O O O O Si Si O O Si Si Si O Si O O O Si O O O Si Si O O O Si O Si O O Si O Si O O Si O O O O O Si O O O O O O Si O Si Si O O O Si O O Si O O Hf O O O O O Hf O Hf Hf O O O Hf Hf O Hf Hf O O Hf Hf O O O O O O O O O Hf O O Hf Hf O O O O O O O Hf O O O Hf Hf Hf O Hf Hf O O O Hf O O O Hf O O O Hf O Hf O Hf O La O O O La O Pm O O Pm O La La O O O Pm O Pm O", "tags": "11101010110011101010101001111111010100000111000000000001100111001111000111221212221211212222211111112212122121221211212111211122221221122111212211111111111111111111", "positions_angstrom": [[4.12, 6.982, 10.112], [8.044, 8.535, 9.451], [9.988, 2.451, 11.785], [5.884, 2.443, 5.358], [9.756, 1.489, 10.523], [0.564, 1.267, 5.273], [7.731, 3.505, 12.902], [8.22, 1.629, 8.158], [8.655, 6.09, 9.396], [2.763, 5.938, 10.04], [4.979, 0.571, 7.123], [3.121, 4.092, 7.54], [7.43, 6.266, 14.458], [0.244, 9.114, 9.437], [2.16, 5.279, 11.339], [8.508, 2.124, 5.118], [9.518, 7.69, 11.318], [9.2, 8.319, 5.735], [1.496, 8.349, 8.829], [8.0, 7.351, 5.129], [5.648, 1.1, 9.55], [5.835, 0.018, 8.376], [8.164, 7.754, 14.493], [1.862, 1.843, 8.635], [3.276, 1.653, 5.489], [4.192, 8.026, 8.834], [8.51, 2.06, 9.664], [3.26, 4.87, 8.936], [7.077, 6.471, 11.549], [3.661, 8.307, 14.754], [7.958, 8.385, 15.984], [1.567, 6.857, 9.43], [7.012, 6.582, 7.406], [8.595, 6.309, 11.049], [3.934, 6.487, 6.028], [2.948, 9.03, 9.097], [9.583, 1.3, 7.355], [5.411, 6.386, 5.333], [4.66, 1.943, 6.308], [0.157, 7.94, 5.086], [6.974, 6.236, 5.805], [9.316, 10.46, 10.956], [3.086, 1.749, 9.719], [9.258, 3.685, 12.611], [1.915, 0.639, 7.543], [9.534, 1.0, 5.751], [1.792, 3.168, 7.672], [2.84, 7.321, 5.168], [8.152, 7.243, 8.366], [7.395, 0.229, 7.97], [2.162, 9.77, 5.282], [4.149, 7.168, 7.469], [7.429, 4.682, 5.486], [3.195, 5.057, 6.253], [1.643, 8.293, 5.665], [4.455, -0.025, 11.476], [9.73, 7.52, 14.144], [9.048, 9.944, 5.484], [7.467, 2.858, 7.4], [0.748, 2.353, 16.124], [4.628, 2.678, 11.57], [10.501, 3.677, 15.521], [4.41, 3.12, 7.397], [1.981, 0.748, 5.898], [4.465, 1.353, 10.654], [0.587, 1.631, 9.621], [5.504, 8.982, 8.823], [3.29, 9.914, 14.817], [7.337, 3.072, 5.792], [9.196, 7.953, 7.338], [1.437, 8.235, 7.262], [9.396, 8.968, 10.313], [10.424, 3.818, 13.784], [1.171, 8.728, 20.093], [2.907, 0.693, 23.294], [1.155, 7.092, 23.718], [4.698, 1.313, 16.484], [2.911, 9.94, 21.71], [9.034, 6.191, 16.997], [6.408, 9.947, 21.706], [9.906, 0.694, 23.292], [6.408, 7.42, 21.907], [10.074, 9.904, 19.61], [6.407, 0.697, 23.29], [8.113, 3.583, 20.068], [0.793, 6.003, 19.013], [6.407, 2.17, 21.9], [6.214, 10.055, 19.645], [8.159, 8.534, 22.19], [8.158, 4.652, 23.663], [6.407, 5.946, 23.295], [1.159, 3.28, 22.192], [4.659, 4.651, 23.666], [3.044, 3.057, 17.795], [8.301, 2.242, 17.616], [0.989, 2.124, 18.42], [3.362, 6.035, 17.322], [4.918, 3.516, 19.931], [9.673, 1.015, 18.453], [2.929, 8.532, 18.027], [1.158, 4.65, 23.663], [9.908, 7.415, 21.897], [1.057, 3.468, 20.039], [8.161, 7.094, 23.717], [8.106, 9.078, 19.95], [8.158, 3.284, 22.189], [2.908, 7.412, 21.904], [4.32, 7.906, 13.311], [4.656, 8.532, 22.194], [9.828, 4.808, 19.605], [8.158, 9.902, 23.665], [1.156, 9.899, 23.66], [6.32, 8.931, 17.972], [2.908, 2.163, 21.902], [4.419, 0.737, 19.422], [4.628, 8.792, 20.012], [4.656, 7.092, 23.722], [6.533, 4.968, 19.551], [9.909, 2.166, 21.902], [8.215, 6.188, 19.566], [2.085, 0.488, 17.628], [4.981, 2.27, 18.325], [4.657, 3.283, 22.192], [7.404, 5.13, 16.195], [4.929, 6.203, 19.571], [2.766, 9.93, 19.47], [2.907, 5.943, 23.295], [6.407, 4.698, 21.708], [4.657, 1.843, 23.718], [4.659, 9.901, 23.667], [2.835, 1.034, 15.863], [8.157, 1.844, 23.715], [9.905, 9.943, 21.707], [5.725, 4.43, 15.25], [8.123, 7.677, 18.016], [9.909, 4.692, 21.706], [1.158, 1.841, 23.721], [0.973, 5.006, 15.647], [4.656, 7.5, 17.979], [1.209, 0.757, 19.911], [9.907, 5.946, 23.289], [3.566, 4.882, 13.479], [1.159, 8.529, 22.189], [2.91, 4.692, 21.711], [2.89, 4.991, 19.414], [8.885, 3.698, 15.844], [6.793, 1.211, 18.64], [6.674, 3.695, 17.773], [6.393, 10.146, 15.72], [2.281, 7.456, 14.919], [5.754, 8.617, 11.909], [4.775, 8.066, 15.906], [9.481, 5.129, 11.774], [5.917, 4.87, 13.097], [7.91, 1.146, 16.099], [0.993, 7.203, 17.099], [0.965, 6.302, 13.443], [9.95, 3.524, 18.075], [7.285, 8.812, 13.558], [6.473, 6.307, 17.562], [3.474, 4.436, 15.713], [9.884, 8.67, 18.031], [2.63, 3.201, 12.438], [2.851, 2.458, 14.488]]}, "notes_on_the_results": {"known_limit": "Where our DFT code holds a lanthanide's 4f shell in the core, it uses pslibrary's PAW files with an added f projector. That projector was set by agreement with VASP, so a repeat in VASP isn't wholly independent. "}, "run_times": ["melt and quench of 2 cells with the learned potential PET-MAD, 64 runs (164 atoms): 2,078 to 4,706 s each on 4 vCPUs (AMD EPYC, Intel Xeon).", "r²SCAN relaxation in our DFT code, 128 runs (164 atoms): 149 to 1,070 s each on 16 vCPUs (AMD EPYC, Intel Xeon).", "HSE06 single point in our DFT code, 4 runs (164 atoms): 526 to 915 s each on 16 vCPUs (AMD EPYC, Intel Xeon)."]}